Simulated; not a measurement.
{"material": "amorphous As₄₅Ge₁₅Se₄₀", "family": "infrared chalcogenide glasses", "design": {"base": "As", "second": "Ge", "second_percent": 15, "third": "Se", "third_percent": 40, "fourth": null, "fourth_percent": 0}, "nominal_atomic_percent": {"As": 45.0, "Ge": 15.0, "Se": 40.0}, "method": "One cell of this glass, which learned potentials quenched from the melt and DFT then relaxed. One cell's values scatter about the glass's. The melts were cooled under a load, which was chosen to bring six trial glasses near their measured densities. So fast a quench leaves more disorder than a real glass has, and the composition may really crystallise or unmix. VASP then calculated the cells in r²SCAN+rVV10 at one k-point, without spin. A cell counts as relaxed if no force is over 0.15 eV/Å. A learned potential proposes how the ions follow a strain or a field, and directions in which it slides are pinned. That can leave one cell's modulus a fifth too high. The moduli are Voigt's averages, an upper bound. Neighbours are counted within 0.4 Å of the sum of their covalent radii but not across four-membered rings, and their means are over the atoms. The mean bond length averages each kind of bond's median. The formation energy is from the elements' crystals and molecules, whose runs had their own cutoff and k-meshes, with no correction. The electrons' responses are plain r²SCAN's. The spectrum is of independent electrons on a finer mesh, with the empty bands raised by HSE06's shift. Tauc's line is fitted where α is 100,000 to 400,000 per cm. The index is at 1550 nm, from that spectrum alone. The index leaves out the defects' absorption, below the Tauc gap or under 0.25 eV in r²SCAN. A nearly gapless cell's index can be a fifth from the others'.", "check_against_measurements": {"summary": "Against measurements on chalcogenide films and glasses, this method's mean error, and its root-mean-square error in a change, were: density 3% low and 4% (32 cases, and 1 with no value); Young's modulus 14% low and 20% (32 cases); index 7% high and 11% (18 cases); dielectric constant κ 4% high and 24% (8 cases, and 2 with no value); Tauc gap 22% low and 29% (27 cases). Over amorphous materials of all sorts, they were 1% high and 2% for 50 bond lengths, and 1% high and 13% for 53 coordination numbers. Between like materials the Tauc gap did no better than predicting no change. There were too few cases to judge dielectric constant κ. No formation energy or thermal conductivity was compared.", "properties": {"density": {"bar": "met", "least_change_taken_as_resolved": "10%"}, "Young's modulus": {"bar": "missed, with an error in a change of 20%, against a bar of 13% and 44% for predicting no change", "least_change_taken_as_resolved": "22%"}, "refractive index": {"bar": "missed, with an error in a change of 11%, against a bar of 3.5% and 22% for predicting no change", "least_change_taken_as_resolved": "13%"}, "mean bond length": {"bar": "missed, with an error in a change of 2.7% among films, against a bar of 2% and 22% for predicting no change", "least_change_taken_as_resolved": "4%"}, "mean coordination number": {"bar": "missed, with an error in a change of 13% (15% among films), against a bar of 10% and 69% for predicting no change", "least_change_taken_as_resolved": "17%"}}, "failed": {"Tauc gap, between like materials": "an error in a change of 29%, against a bar of 9% and 24% for predicting no change"}}, "atoms_in_the_cell": {"As": 46, "Ge": 15, "Se": 41}, "density_g_per_cm3": 4.512, "youngs_modulus_gpa": 19.795, "mean_coordination": 2.765, "mean_bond_length_angstrom": 2.447, "formation_energy_ev_per_atom": -0.036, "static_dielectric_constant": 11.173, "refractive_index": 3.094, "tauc_gap_ev": 1.186, "bulk_modulus_gpa": 15.492, "shear_modulus_gpa": 7.69, "electronic_dielectric_constant": 8.904, "hse06_gap_between_levels_at_gamma_ev": 1.221, "failures": [], "structure_from_the_learned_potential": {"cubic_cell_side_angstrom": 14.201, "positions_angstrom": {"As": [[11.919, 0.681, 10.294], [8.918, 11.834, 13.048], [3.923, 5.022, 7.384], [6.757, 2.337, 10.023], [8.874, 9.405, 6.329], [5.539, 7.263, 1.032], [6.253, 14.029, 3.589], [6.365, 0.375, 11.513], [4.89, 8.083, 11.681], [1.927, 4.163, 2.114], [9.052, 3.91, 4.239], [3.192, 10.719, 13.696], [2.387, 10.008, 3.027], [2.019, 8.968, 0.782], [7.053, 8.536, 4.9], [13.251, 12.65, 7.824], [9.507, 10.573, 9.715], [12.527, 12.423, 10.216], [4.65, 3.526, 10.258], [0.344, 11.488, 3.083], [9.177, 11.741, 3.012], [4.739, 0.062, 8.477], [10.949, 0.657, 6.573], [7.581, 9.851, 2.866], [9.345, 1.151, 12.733], [12.929, 0.93, 8.043], [7.973, 9.028, 8.579], [1.009, 4.052, 12.69], [14.17, 13.583, 4.464], [4.128, 13.904, 10.826], [4.311, 10.986, 1.701], [6.108, 12.182, 8.506], [10.882, 12.408, 7.028], [11.779, 9.528, 9.41], [11.742, 5.895, 2.078], [3.279, 1.911, 11.505], [1.815, 12.772, 14.025], [9.241, 3.859, 7.666], [3.263, 13.223, 1.842], [9.287, 7.266, 7.484], [2.569, 13.548, 7.562], [9.177, 1.371, 8.098], [11.63, 7.967, 7.489], [7.298, 0.928, 6.534], [3.067, 6.126, 3.059], [3.987, 6.516, 13.387]], "Ge": [[6.606, 14.014, 1.054], [11.183, 11.898, 4.547], [2.502, 5.751, 5.489], [8.066, 3.117, 11.935], [14.157, 0.889, 11.309], [10.224, 11.104, 0.851], [3.87, 8.662, 6.762], [5.353, 4.914, 12.161], [11.392, 3.45, 11.121], [0.0, 4.595, 3.571], [3.015, 7.818, 10.037], [8.913, 8.027, 1.943], [14.01, 11.614, 0.678], [2.915, 0.846, 4.656], [13.352, 6.88, 10.568]], "Se": [[3.216, 12.785, 5.321], [12.964, 10.234, 4.345], [10.841, 3.895, 5.804], [9.876, 6.537, 3.646], [4.44, 0.523, 0.32], [8.36, 0.853, 4.328], [13.013, 5.143, 12.216], [6.706, 11.932, 14.037], [4.899, 1.83, 3.784], [11.235, 2.397, 13.388], [3.293, 9.83, 8.724], [11.52, 8.128, 11.321], [5.297, 5.373, 2.556], [5.207, 10.053, 5.37], [12.906, 6.102, 8.386], [10.873, 8.8, 0.862], [1.444, 2.128, 9.929], [1.011, 8.207, 11.278], [8.765, 9.737, 11.889], [12.047, 13.872, 3.434], [7.443, 12.716, 6.584], [7.613, 13.001, 10.243], [13.957, 9.339, 0.129], [6.559, 3.607, 13.7], [12.178, 3.594, 2.774], [7.762, 6.85, 0.244], [8.542, 1.153, 0.822], [9.438, 4.949, 11.363], [1.011, 1.11, 3.198], [6.599, 6.559, 10.906], [1.752, 7.95, 5.978], [2.316, 5.763, 9.036], [7.478, 4.216, 5.993], [2.136, 1.605, 6.763], [13.502, 6.88, 3.37], [5.372, 6.885, 7.264], [0.618, 4.291, 5.816], [0.529, 12.77, 11.2], [0.654, 5.355, 0.481], [11.979, 12.548, 0.006], [0.319, 1.894, 13.49]]}}, "structure_relaxed_by_dft": {"cubic_cell_side_angstrom": 14.196, "positions_angstrom": {"As": [[11.742, 0.904, 10.296], [8.807, 11.782, 12.844], [4.125, 5.266, 7.764], [6.698, 2.257, 10.004], [8.951, 9.507, 6.239], [5.711, 7.173, 1.169], [5.722, 13.058, 3.232], [6.383, 0.208, 11.389], [5.408, 8.071, 11.803], [2.071, 4.122, 2.476], [8.946, 3.66, 4.26], [3.102, 10.077, 13.394], [2.388, 10.348, 3.161], [2.146, 8.822, 1.135], [7.096, 8.627, 4.866], [13.012, 12.978, 7.659], [9.689, 10.457, 9.645], [12.179, 12.557, 9.95], [4.58, 3.407, 10.387], [0.251, 11.668, 2.949], [9.089, 11.835, 2.857], [4.629, 0.055, 8.432], [10.857, 1.007, 6.409], [7.57, 9.879, 2.765], [9.424, 0.936, 12.768], [12.744, 1.289, 8.032], [8.078, 9.017, 8.493], [1.024, 3.963, 12.825], [13.856, 13.728, 4.334], [4.114, 13.741, 10.777], [4.11, 11.648, 1.924], [6.023, 12.219, 8.169], [10.68, 12.716, 6.804], [11.971, 9.417, 9.343], [11.882, 6.059, 2.244], [3.184, 1.717, 11.548], [1.815, 12.189, 13.398], [8.907, 4.051, 7.666], [2.782, 13.503, 1.082], [9.338, 7.307, 7.277], [2.349, 13.563, 7.744], [9.04, 1.55, 8.014], [11.764, 7.619, 7.556], [7.161, 1.208, 6.394], [3.282, 6.103, 3.312], [4.208, 6.569, 13.419]], "Ge": [[6.42, 13.59, 0.842], [11.045, 12.064, 4.393], [2.706, 5.817, 5.771], [8.14, 2.917, 11.921], [14.007, 0.879, 11.274], [10.177, 11.197, 0.677], [4.008, 8.852, 6.864], [5.451, 4.797, 12.234], [11.621, 3.351, 11.495], [0.129, 4.702, 3.87], [3.367, 8.194, 10.342], [9.046, 8.096, 1.953], [14.039, 11.377, 0.493], [2.746, 0.615, 4.727], [13.734, 6.662, 10.426]], "Se": [[2.712, 12.571, 5.521], [12.807, 10.37, 4.106], [10.668, 4.104, 5.97], [10.066, 6.817, 3.696], [4.516, 0.598, 14.17], [8.452, 1.252, 4.358], [13.15, 5.234, 12.474], [6.594, 11.526, 13.796], [4.786, 1.1, 3.64], [11.096, 2.322, 13.704], [3.418, 10.078, 8.813], [12.089, 8.23, 11.382], [5.449, 5.266, 2.675], [5.269, 10.171, 5.326], [12.168, 5.6, 8.764], [10.827, 8.912, 0.639], [1.394, 2.108, 9.93], [1.627, 8.897, 11.848], [9.036, 9.63, 11.813], [11.83, 13.992, 3.139], [7.201, 12.983, 6.213], [7.533, 12.824, 9.997], [14.043, 9.009, 0.587], [6.71, 3.489, 13.741], [12.275, 3.775, 3.074], [7.894, 6.7, 0.379], [8.426, 0.667, 0.824], [9.577, 4.641, 11.185], [0.922, 1.184, 3.227], [6.717, 6.306, 10.825], [1.921, 8.07, 6.062], [2.461, 6.167, 9.365], [7.262, 4.352, 5.828], [2.044, 1.583, 6.771], [13.726, 6.974, 3.524], [5.547, 7.126, 7.436], [0.731, 4.497, 6.14], [0.147, 12.709, 10.945], [0.884, 5.226, 0.695], [12.049, 12.387, 13.923], [0.23, 1.76, 13.503]]}}, "run_times": ["melt and quench on a learned NEP in LAMMPS, and an anneal on PET-MAD-S 1.6, 6 runs (98 to 102 atoms): 1,048 to 1,536 s each on 4 vCPUs (AMD EPYC).", "r²SCAN+rVV10 relaxation in VASP, 6 runs (98 to 102 atoms): 406 to 5,325 s each on 16 vCPUs (AMD EPYC, Intel Xeon).", "r²SCAN response to a field in VASP, 4 runs (98 to 102 atoms): 1,101 to 2,363 s each on 16 vCPUs (AMD EPYC, Intel Xeon).", "r²SCAN+rVV10 force constants in VASP, 4 runs (98 to 102 atoms): 453 to 877 s each on 16 vCPUs (AMD EPYC).", "r²SCAN+rVV10 elastic constants in VASP, 6 runs (98 to 102 atoms): 845 to 1,215 s each on 16 vCPUs (AMD EPYC, Intel Xeon).", "HSE06 levels in VASP, 4 runs (98 to 102 atoms): 141 to 277 s each on 16 vCPUs (AMD EPYC, Intel Xeon).", "r²SCAN optical spectrum in VASP, 4 runs (98 to 102 atoms): 342 to 620 s each on 16 vCPUs (AMD EPYC, Intel Xeon)."]}